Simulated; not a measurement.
{"formula": "Sc2RhAu", "space_group": "P4/mmm", "property": "Mössbauer parameters", "of": {"nucleus": "197Au"}, "method": {"name": "r²SCAN", "program": "dft", "known_error": "Those of linear gold(I) were 11 to 38% too small, and those of square-planar gold(III) up to 1.9 mm/s off, most of all where the measured one is near zero."}, "notes": ["Spin–orbit coupling is left out, which can move the gradients at and beside Au. In our tests it moved some heavy elements' by next to nothing, and Bi's in Bi₂Se₃ by over half.", "The line was fitted to shifts from −1.47 to +2.45 mm/s, so one outside that range may be further off."], "structure": {"cell": {"a": 4.697, "c": 3.263}, "sites": [["Sc", "2e", 0, 0.5, 0.5], ["Rh", "1a", 0, 0, 0], ["Au", "1c", 0.5, 0.5, 0]], "relaxed_in": "r²SCAN", "starting_structure": "a calculated one from the Alexandria database"}, "values": {"sites": {"Au": {"isomer_shift_mm_per_s": null, "quadrupole_splitting_mm_per_s": 0.14, "Vzz_1e21_V_per_m2": 1.32, "asymmetry": 0, "Vzz_axis": "along c"}}}, "ground_state": {"method": "r²SCAN", "program": "dft", "energy_above_hull_meV_per_atom": 63, "magnetic_order": "none"}, "notes_on_the_results": {"notes": ["The parameters are for atoms at rest. Velocities are for the γ ray of 77.3 keV. The splitting has the sign of eQVzz, for the ground level's tabulated quadrupole moment Q of +547 mb (Stone, IAEA, INDC(NDS)-0833, 2021).", "At Au the isomer shift comes out as +6.24 mm/s.", "By Löwdin's projections in the DFT code, Au's d orbitals hold 9.57 electrons, and dxy + dx²−y² − (dxz + dyz)/2 − dz² is −0.01, with z along the axis of Vzz. These counts move charge from anions to cations, so they compare only between sites with like neighbours, and to about 0.03 electron. A positive imbalance makes Vzz more positive, but uneven p orbitals, which aren't counted, often outweigh it.", "The isomer shift is against a source in Pt, from the density at the nucleus by a straight line that is fitted to the measured shifts of 12 sites. It misses those by nearly a fifth of their range, so the shift isn't given as a value."]}, "run_times": {"this_property": ["r²SCAN single point with electric field gradients (4 atoms, 13,872 k-points): 2.1 min on 4 vCPUs (Intel Xeon).", "r²SCAN single point with electric field gradients on a coarser k-mesh as a check (4 atoms, 5,408 k-points): 93 s on 4 vCPUs (Intel Xeon).", "r²SCAN single point (4 atoms, 2,744 k-points): 22 s on 4 vCPUs (Intel Xeon).", "Together these used 16 vCPU-minutes."]}}